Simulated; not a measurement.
{"formula": "La3Al2Sn2", "space_group": "Immm", "property": "a calculation that gave no result", "of": {"calculation": "magnetocrystalline anisotropy", "settings": {"functional": "r2SCAN", "self-consistent": false}}, "method": {"name": "magnetocrystalline anisotropy, for the crystal as relaxed in r²SCAN", "program": "dft"}, "notes": ["The remaining notes are on the crystal's structure and ground state.", "r²SCAN can give a metal moments that are too large, or that the real one lacks, and can choose the wrong order."], "structure": {"cell": {"a": 4.418, "b": 4.637, "c": 19.978}, "sites": [["La", "2a", 0, 0, 0], ["La", "4j", 0.5, 0, 0.1863], ["Al", "4i", 0, 0, 0.437], ["Sn", "4j", 0.5, 0, 0.3588]], "relaxed_in": "r²SCAN", "starting_structure": "a calculated one from the Alexandria database"}, "ground_state": {"method": "r²SCAN", "program": "dft", "energy_above_hull_meV_per_atom": 0, "magnetic_order": "antiferromagnetic"}, "notes_on_the_results": {"notes": ["The anisotropy is not settled, since the spins' response to spin–orbit coupling could not be solved."]}, "run_times": {"this_calculation": ["r²SCAN single point with force-theorem magnetic anisotropy, stopped by an error (14 atoms, 98 k-points, spin-polarised): 86 s on 16 vCPUs (AMD EPYC)."]}}